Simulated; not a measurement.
{"formula": "LiBa2ReO6", "space_group": "Fm-3m", "property": "dielectric response", "method": {"name": "r²SCAN perturbation theory, at 0 K", "program": "dft", "known_error": "In our tests against measurements, in r²SCAN, electronic permittivities under 5, in transition metals' compounds, were typically 10% off (4 crystals), and static ones from 20 to 40 were 16% off (20, mostly measured at room temperature)."}, "notes": ["The indices and the reflectance, at normal incidence, hold well below the gap and above the vibrations, and the polarisability is by Clausius and Mossotti's relation.", "Tensors have x along a and y in the plane of a and b, and a Born tensor is that of the atom at its site's listed position, with a row for each direction of the field.", "The listed frequencies are harmonic, at Γ and transverse, with each degenerate set given once. Stability away from Γ wasn't calculated.", "The values leave out spin–orbit coupling.", "The remaining notes are on the crystal's structure and ground state.", "The gap in r²SCAN is typically 20 to 30% too narrow, by our tests."], "values": {"static_permittivity": 24.9, "electronic_permittivity": 4.3, "ionic_permittivity": 20.6, "refractive_index": 2.07, "principal_refractive_indices": [2.075, 2.075, 2.075], "birefringence": 0.0, "reflectance_below_the_gap": 0.122, "electronic_polarisability_Å3_per_formula_unit": 16.8, "static_permittivity_tensor": [[24.9, 0, 0], [0, 24.9, 0], [0, 0, 24.9]], "electronic_permittivity_tensor": [[4.3, 0, 0], [0, 4.3, 0], [0, 0, 4.3]], "born_charges_e": [{"site": "Li", "mean": 1.62}, {"site": "Ba", "mean": 2.8}, {"site": "Re", "mean": 6.72}, {"site": "O", "mean": -2.32, "tensor": [[-3.42, 0, 0], [0, -1.78, 0], [0, 0, -1.78]]}], "infrared_active_frequencies_cm-1": [120, 247, 336, 637], "permittivity_that_each_adds": [10.8, 6.91, 2.18, 0.68], "other_optical_frequencies_cm-1": [114, 114, 238, 456, 582, 812], "highest_polar_longitudinal_frequency_cm-1": 719}, "structure": {"cell": {"a": 8.123}, "sites": [["Li", "4a", 0, 0, 0], ["Ba", "8c", 0.25, 0.25, 0.25], ["Re", "4b", 0.5, 0.5, 0.5], ["O", "24e", 0.2685, 0, 0]], "relaxed_in": "r²SCAN", "starting_structure": "a calculated one from the Materials Project"}, "ground_state": {"method": "r²SCAN", "program": "dft", "energy_above_hull_meV_per_atom": 0, "magnetic_order": "none"}, "notes_on_the_results": {"notes": ["Of the 20.6 that the ions add to the mean permittivity, 10.8 comes from the vibration at 120 cm⁻¹ (kinetic energy 50% Ba, 29% Re and 21% O), 6.91 from that at 247 cm⁻¹ (86% Li) and 2.18 from that at 336 cm⁻¹ (62% O and 29% Re). The polar vibrations' mean frequency, weighted by what each adds and taken over inverse squares, is 152 cm⁻¹.", "The lowest optical vibration's kinetic energy is 100% Ba, and the highest one's 100% O.", "The structure's symmetry forbids piezoelectricity."]}, "run_times": {"this_property": ["r²SCAN DFPT Γ-point phonons, permittivity and Born charges with their ground state (10 atoms, 5×5×5 k-mesh, further k-points of its own for the field's response): 16 s on 16 vCPUs (AMD EPYC)."]}}